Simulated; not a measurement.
{"formula": "MgMn6P4", "space_group": "P-6m2", "property": "magnetic moments under pressure", "method": {"name": "r²SCAN, from cells of slightly less and more volume with the shape and atoms relaxed, at 0 K", "program": "dft", "known_error": "In our tests of r²SCAN on three strongly magnetic metals, the net moment's fall with pressure was within 12% of the measured one in two of them, but three times too small in YFe₂, and in 29 crystals whose d ln m/d ln V was 1 or more, another meta-GGA found no magnetic order in half, and typically differed by a factor of two in the rest."}, "notes": ["r²SCAN can give V, Cr or Mn moments that are too large, or that the real metal lacks, and may then make it far too soft. In one test, on ten metals in which a third or more of the atoms were of those elements and had at least 1 μB, three bulk moduli were 24 to 43% below the measured ones, and the rest within 18%.", "The remaining notes are on the crystal's structure and ground state.", "A non-collinear magnetic order, of which none was calculated, may be lower.", "r²SCAN can give a metal moments that are too large, or that the real one lacks, and can choose the wrong order."], "caution": "The crystal's structure or ground state is in some doubt; see the notes after the results.", "values": {"log_moment_slope_with_log_volume": 1.44, "hydrostatic_bulk_modulus_GPa": 116}, "structure": {"cell": {"a": 6.961, "c": 3.364}, "sites": [["Mg", "1a", 0, 0, 0], ["Mn", "3j", 0.5335, 0.4665, 0], ["Mn", "3k", 0.2015, 0.7985, 0.5], ["P", "1c", "1/3", "2/3", 0], ["P", "3k", 0.8206, 0.1794, 0.5]], "relaxed_in": "r²SCAN", "starting_structure": "a calculated one, made by putting other elements into a structure from the Materials Project or the Crystallography Open Database and relaxing it with the learned potential PET-OMat"}, "ground_state": {"method": "r²SCAN", "program": "dft", "energy_above_hull_meV_per_atom": 25, "magnetic_order": "antiferromagnetic"}, "notes_on_the_results": {"notes": ["With 2% less and more volume (steps of 0.02 in ln V), and the shape and atoms relaxed, in the same magnetic order, the pressure changes by +2.46 and −2.18 GPa, which is a bulk modulus of 116 GPa. Each 1% of volume changes a by 0.29% and c by 0.42%.", "The integral of the spin density's size, which is 1.58 μB per atom, changes by −2.92% when squeezed and by +2.86% when stretched, so d ln m/d ln V is 1.44.", "The remaining notes are on the crystal's structure and ground state.", "In its magnetic order, a distortion shifts atoms by up to 0.03 Å, which is averaged out in the structure that is given."]}, "run_times": {"this_property": ["r²SCAN relaxation in a fixed cell, 6 runs (22 atoms, 300 k-points, spin-polarised): from 44 s (2 steps) to 94 s (4 steps) on 16 vCPUs (AMD EPYC), summing to 6.9 min."]}}